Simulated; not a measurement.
{"formula": "KPt2S3", "space_group": "R-3m", "property": "lattice thermal conductivity", "of": {"temperature_K": 300}, "method": {"name": "the phonons' Boltzmann equation with three-phonon, four-phonon and isotope scattering, and wave-like tunnelling between branches, on forces from r²SCAN", "program": "The DFT code, phono3py 4.13 and FourPhonon 1.3, with our own scripts for the force constants", "known_error": "In our test of r²SCAN near 300 K on 44 crystals that are bonded in three dimensions, it lay typically 13% above single crystals' measured values and 50% above polycrystals', and one in ten was off by a factor of 2."}, "notes": ["The conductivity is a mean over directions, for the perfect lattice as it is at 0 K, whether or not that survives to this temperature.", "The force constants were fitted to the forces in 90 randomly displaced supercells, with Born charges found by perturbation theory with r²SCAN.", "The strongest bonds set the cubic forces' share, which says little of a loosely held atom.", "The carriers' medians are weighted by the heat that each mode carries, and that of the free path needn't be the product of the other two. These medians follow whichever modes still carry the heat, so more scattering can raise them.", "The carriers' speed along a direction is only its part that way, and the figures that name no direction are of the mean.", "Branches are counted from the lowest at each wavevector.", "The phonons' mesh has 729 wavevectors, and a listed mode's share of the heat is that of all its equivalent wavevectors together. The modes nearest Γ also stand for the longer waves that the mesh misses, so their shares, and those of the lowest frequencies, depend on the mesh.", "Tunnelling between branches is in the conductivity, and is left out of the shares of the heat and of the medians.", "An element's sites are numbered in the order in which the structure lists them.", "Wavevectors q are in the reciprocal axes of the conventional cell.", "The values leave out spin–orbit coupling.", "The remaining notes are on the crystal's structure and ground state.", "The gap in r²SCAN is typically 20 to 30% too narrow, by our tests."], "values": {"conductivity_W_per_m_K": 3.5, "conductivity_by_axis_W_per_m_K": {"a": 4.9, "b": 4.9, "c": 0.66}, "isotopically_pure_conductivity_W_per_m_K": 3.5, "conductivity_in_100_nm_grains_W_per_m_K": 2.3, "conductivity_by_axis_within_one_100_nm_grain_W_per_m_K": {"a": 3.2, "b": 3.2, "c": 0.49}, "frequency_below_which_heat_is_carried_in_100_nm_grains_cm-1": {"50%": 47, "90%": 171}, "percent_of_heat_by_the_lowest_three_branches_in_100_nm_grains": 58, "lattice_thermal_diffusivity_mm2_per_s": 2.2, "isochoric_heat_capacity_MJ_per_m3_K": 1.61, "heat_carriers": {"median_free_path_nm": 38, "median_speed_km_per_s": 2.1, "median_lifetime_ps": 17, "percent_of_heat_capacity_that_carries_half_the_heat": 1.2}, "heat_carriers_along_the_best_direction": {"median_speed_km_per_s": 1.8, "median_lifetime_ps": 17, "percent_of_heat_capacity_that_carries_half_the_heat": 0.78}, "heat_carriers_along_the_worst_direction": {"median_speed_km_per_s": 1.0, "median_lifetime_ps": 18, "percent_of_heat_capacity_that_carries_half_the_heat": 0.36}, "frequency_below_which_heat_is_carried_cm-1": {"50%": 38, "90%": 158}, "percent_of_heat_by_frequency_cm-1": {"0 to 20": 19, "20 to 40": 32, "40 to 60": 21, "60 to 80": 3, "80 to 100": 5, "100 to 120": 5, "120 to 140": 1, "140 to 160": 4, "160 to 180": 5, "over 180": 4}, "percent_of_heat_by_branch": {"1": 13, "2": 34, "3": 23, "4": 2, "5": 1, "6": 2, "7 to 36": 25}, "modes_that_carry_the_most_heat": [{"branch": 2, "at": "q = (1/9, 0, 0)", "equivalent_wavevectors": 6, "frequency_cm-1": 14, "speed_km_per_s": 2.3, "lifetime_ps": 240, "percent_of_heat": 8.2}, {"branch": 3, "at": "q = (1/9, 0, 0)", "equivalent_wavevectors": 6, "frequency_cm-1": 24, "speed_km_per_s": 3.9, "lifetime_ps": 56, "percent_of_heat": 5.6}, {"branch": 2, "at": "q = (0, 1/9, 1/3)", "equivalent_wavevectors": 6, "frequency_cm-1": 15, "speed_km_per_s": 2.1, "lifetime_ps": 120, "percent_of_heat": 3.1}, {"branch": 3, "at": "q = (1/9, 0, 1/3)", "equivalent_wavevectors": 6, "frequency_cm-1": 25, "speed_km_per_s": 3.6, "lifetime_ps": 30, "percent_of_heat": 2.2}, {"branch": 3, "at": "q = (1/9, 1/9, 1/3)", "equivalent_wavevectors": 12, "frequency_cm-1": 41, "speed_km_per_s": 3.5, "lifetime_ps": 18, "percent_of_heat": 2.0}, {"branch": 2, "at": "q = (1/9, 1/9, 1/3)", "equivalent_wavevectors": 12, "frequency_cm-1": 25, "speed_km_per_s": 2.4, "lifetime_ps": 37, "percent_of_heat": 1.9}, {"branch": 3, "at": "q = (0, 1/9, 1/3)", "equivalent_wavevectors": 6, "frequency_cm-1": 26, "speed_km_per_s": 3.7, "lifetime_ps": 24, "percent_of_heat": 1.8}, {"branch": 2, "at": "q = (1/9, 0, 1/3)", "equivalent_wavevectors": 6, "frequency_cm-1": 16, "speed_km_per_s": 2.2, "lifetime_ps": 62, "percent_of_heat": 1.7}], "heat_capacity_weighted_anharmonic_linewidth_percent_of_frequency": 1.3, "cubic_forces_at_classical_thermal_displacements_percent_of_harmonic": 16, "four_phonon_percent_of_heat_carrying_phonons_scattering": 11, "tunnelling_percent_of_conductivity": 4}, "structure": {"cell": {"a": 7.087, "c": 19.208}, "sites": [["K", "6c", 0, 0, 0.194], ["Pt", "3a", 0, 0, 0], ["Pt", "9e", 0.5, 0, 0], ["S", "18h", 0.1704, 0.8296, 0.0613]], "relaxed_in": "r²SCAN", "starting_structure": "a measured one from the Crystallography Open Database"}, "ground_state": {"method": "r²SCAN", "program": "dft", "energy_above_hull_meV_per_atom": 0, "magnetic_order": "none"}, "notes_on_the_results": {"notes": ["The conductivity would be 13% higher without four-phonon scattering, and 1% lower in the relaxation-time approximation.", "Our own correction for the longest sound waves, which phono3py's mesh samples poorly, gives 11% of the conductivity.", "The grains' walls are taken to scatter every phonon. The conductivity in grains includes 0.13 W/(m K) of tunnelling, which was calculated again with the walls' scattering added to the modes' widths. The values by axis within one grain include tunnelling.", "Tunnelling isn't calculated again for the mean values without four-phonon scattering and with one isotope of each element, but is held at 0.13 W/(m K).", "By the fitted force constants, the lowest optical mode at Γ is 51 cm⁻¹, with 67% of its kinetic energy on K and 28% on Pt (26% on Pt2); and the lowest mode of the waves that double the cell, at q = (0, 0, 3/2), is 16 cm⁻¹, moving the atoms mostly perpendicular to c, with 79% of its kinetic energy on Pt (58% on Pt2 and 21% on Pt1) and 20% on S. Under 40 cm⁻¹ the fit can be off by tens of cm⁻¹, and can hide a weak instability. A mode can be low because its atoms are heavy, so these shares needn't show which atom is held most loosely.", "A separate calculation of its harmonic spectrum, by frozen waves, found no imaginary mode at its own wavevectors."]}, "run_times": {"this_property": ["Drawing of randomly displaced supercells: 1 s on 4 vCPUs (AMD EPYC).", "r²SCAN single point, 86 runs: from 11 s (60 atoms, 6 k-points) to 26 s (60 atoms, 9 k-points) on 16 vCPUs, summing to 22 min.", "r²SCAN single point, 8 runs (36 atoms, 9 k-points): 22 to 30 s each on 4 vCPUs (AMD EPYC), summing to 3.8 min.", "r²SCAN DFPT permittivity and Born charges with their ground state (12 atoms, 108 k-points, further k-points of its own for the field's response): 24 s on 16 vCPUs (AMD EPYC).", "phono3py and FourPhonon, phonon Boltzmann transport with three-phonon scattering and randomly sampled four-phonon processes, after a fit of force constants to given forces (12 atoms, 729 three-phonon q-points): 3.6 min on 16 vCPUs (AMD EPYC).", "Together these used 7.1 vCPU-hours."]}}